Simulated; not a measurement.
{"formula": "CoSbS", "space_group": "Pbca", "property": "Mössbauer parameters", "of": {"nucleus": "121Sb"}, "method": {"name": "r²SCAN", "program": "dft", "known_error": "In our tests its isomer shifts missed 16 measured ones by 0.5 mm/s on average, and its quadrupole couplings missed 83 measured ones of various elements, three of them Sb's, by 10% in the median."}, "notes": ["The parameters are for atoms at rest. Velocities are for the γ ray of 37.13 keV. The coupling is eQVzz, for the ground level's tabulated quadrupole moment Q of −543 mb (Stone, IAEA, INDC(NDS)-0833, 2021).", "The isomer shift is against InSb, from the density at the nucleus by a straight line that is fitted to the measured shifts of 16 sites. In our tests that line put InSb itself at +0.47 mm/s, and not at zero. How well it ranks similar crystals hasn't been tested.", "Spin–orbit coupling is left out, which can move the gradients at and beside Sb. In our tests it moved some heavy elements' by next to nothing, and Bi's in Bi₂Se₃ by over half."], "caution": "The crystal's structure or ground state is in some doubt; see the notes after the results.", "values": {"sites": {"Sb": {"isomer_shift_mm_per_s": -0.68, "quadrupole_coupling_mm_per_s": -16.26, "Vzz_1e21_V_per_m2": 37.1, "asymmetry": 0.16, "Vzz_axis": "towards a neighbouring S"}}}, "structure": {"cell": {"a": 5.822, "b": 5.947, "c": 11.643}, "sites": [["Co", "8c", 0.0138, 0.166, 0.1155], ["Sb", "8c", 0.1195, 0.0499, 0.3201], ["S", "8c", 0.1319, 0.6883, 0.5652]], "relaxed_in": "r²SCAN", "starting_structure": "a measured one from the Crystallography Open Database"}, "ground_state": {"method": "r²SCAN", "program": "dft", "energy_above_hull_meV_per_atom": 0, "magnetic_order": "none"}, "notes_on_the_results": {"notes": ["By Löwdin's projections, Sb's valence shell holds 1.70 s and 3.15 p electrons, of which the p orbital along the axis of Vzz holds 0.80 electrons, and the two across it 1.17 each on average. These counts move charge from anions to cations, so they compare only between sites with like neighbours, and to about 0.03 electron. In our tests such counts followed large changes of a gradient, but not always those of about 10%. In a few test crystals an s electron was worth about −19 mm/s of shift, and a p electron +1.", "The remaining notes are on the crystal's structure and ground state.", "Without spin–orbit coupling, a narrow gap in r²SCAN of a compound of Sb, Te, Hg or Tl can be too wide as well as too narrow."]}, "run_times": {"this_property": ["r²SCAN single point with electric field gradients (24 atoms, 100 k-points): 12 s on 16 vCPUs (AMD EPYC).", "r²SCAN single point (24 atoms, 100 k-points): 19 s on 16 vCPUs (AMD EPYC).", "Together these used 8.3 vCPU-minutes."]}}